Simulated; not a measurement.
{"formula": "C14H20O6", "space_group": "P-1", "property": "orbital make-up of the electronic states", "method": {"name": "r²SCAN+rVV10, with Löwdin's projections of the states", "program": "our DFT code", "known_error": "In our tests on 61 crystals, our DFT code and VASP agreed within 0.05 eV on a centre and 1 point on a share nine times in ten, but another choice of orbitals often changes a share by 10 to 60% of itself, and typically moves a centre by 0.1 eV, or by 0.3 for an early metal's d and 0.7 for a metal's p."}, "notes": ["Our DFT code projects the states on free atoms' orbitals, made orthogonal by Löwdin's method, and our own script averages over energy, so counts and shares are approximate.", "A shell's centre is the mean energy of the middle 80% of its filled states, over all its element's atoms, and its marks are the means around their 10% and 90% points. Its count includes its share of the bonds, so a formally empty shell has one too.", "What a shell has below the lowest energy that is counted, as in the 2s bands of N, O and F, is left out, so its count can be short.", "Energies are from the valence-band top, and states are counted down to −12 eV. A shell may have gaps between its marks, so its centre is a mean and needn't be a level. Weight in a distant band can pull a mark far out, and the centre too.", "The shares of the highest filled and the lowest empty state are means over any states that are degenerate with them. Those within 0.3 eV can differ, since a flatter band nearby can outweigh that state.", "The rest of the states lies in shells that aren't named, such as most elements' outer s, or in no orbital, as between the atoms.", "The remaining notes are on the crystal's structure and ground state.", "In a crystal of molecules, the gap in r²SCAN+rVV10 was typically 35 to 45% narrower than by G₀W₀ in our tests."], "structure": {"cell": {"a": 6.396, "b": 8.243, "c": 7.877, "alpha": 103.27, "beta": 107.91, "gamma": 107.79}, "sites": [["C", "2i", 0.0077, 0.2084, 0.3699], ["C", "2i", 0.1111, 0.4048, 0.8942], ["C", "2i", 0.1025, 0.6956, 0.0728], ["C", "2i", 0.2028, 0.6064, 0.9764], ["C", "2i", 0.2115, 0.8924, 0.1503], ["C", "2i", 0.2071, 0.1646, 0.3356], ["C", "2i", 0.4295, 0.2287, 0.5176], ["H", "2i", 0.0348, 0.8468, 0.5255], ["H", "2i", 0.0695, 0.3673, 0.741], ["H", "2i", 0.0645, 0.3562, 0.4252], ["H", "2i", 0.1549, 0.8499, 0.761], ["H", "2i", 0.2607, 0.3663, 0.9511], ["H", "2i", 0.2533, 0.2183, 0.2312], ["H", "2i", 0.3838, 0.1671, 0.6174], ["H", "2i", 0.4403, 0.8236, 1.0001], ["H", "2i", 0.4305, 0.806, 0.5116], ["H", "2i", 0.5006, 0.3768, 0.5863], ["O", "2i", 0.1058, 0.9654, 0.2498], ["O", "2i", 0.3864, 0.9872, 0.1292], ["O", "2i", 0.393, 0.6899, 0.9451]], "relaxed_in": "r²SCAN+rVV10", "starting_structure": "a measured one from the Crystallography Open Database"}, "values": {"filled_shells": {"C 2p": {"electrons_per_atom": 2.7, "centre_eV": -5.03, "lower_mark_eV": -8.7, "upper_mark_eV": -2.0}, "H 1s": {"electrons_per_atom": 0.6, "centre_eV": -5.0, "lower_mark_eV": -9.4, "upper_mark_eV": -2.7}, "O 2p": {"electrons_per_atom": 4.5, "centre_eV": -4.41, "lower_mark_eV": -8.9, "upper_mark_eV": -1.2}}, "shares_within_0.3_eV_of_the_valence_band_top_percent": {"C 2p": 61, "O 2p": 24, "H 1s": 14, "the rest": 1}, "shares_within_0.3_eV_of_the_conduction_band_bottom_percent": {"C 2p": 64, "O 2p": 28, "H 1s": 3, "the rest": 4}, "shares_of_the_highest_filled_state_percent": {"C 2p": 61, "O 2p": 24, "H 1s": 14, "the rest": 2}, "shares_of_the_lowest_empty_state_percent": {"C 2p": 64, "O 2p": 28, "H 1s": 4, "the rest": 4}}, "ground_state": {"method": "r²SCAN+rVV10", "program": "our DFT code", "energy_above_hull_meV_per_atom": 150, "magnetic_order": "none"}, "notes_on_the_results": {"notes": ["The remaining notes are on the crystal's structure and ground state.", "Its volume ends 7% smaller and its cell's c ends 6% shorter than in the measured structure from which it began. The calculation leaves out thermal and zero-point expansion."]}, "run_times": {"this_property": ["Our DFT code, r²SCAN+rVV10 single point with density of states (40 atoms, 80 k-points, 640-point k-mesh for the density of states): 2.4 min on 16 vCPUs (Intel Xeon)."]}}